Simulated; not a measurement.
{"material": "amorphous Ti₆₈La₃₂ oxide", "family": "amorphous high-κ oxides", "design": {"base": "Ti", "second": "La", "second_percent": 32, "third": null, "third_percent": 0, "fourth": null, "fourth_percent": 0, "nitrogen": 0}, "nominal_atomic_percent": {"La": 11.27, "O": 64.79, "Ti": 23.94}, "method": "One cell of this glass, which learned potentials quenched from the melt and DFT then relaxed. One cell's values scatter about the glass's. Springs kept the hot anions from pairing. So fast a quench leaves more disorder than a real glass has, and the composition may really crystallise or unmix. VASP then calculated the cells in r²SCAN+rVV10 at one k-point, without spin. A cell counts as relaxed if no force is over 0.15 eV/Å. A learned potential proposes how the ions follow a strain or a field, and directions in which it slides are pinned. That can leave one cell's modulus a fifth too high. The moduli are Voigt's averages, an upper bound. Neighbours are counted within 1.32 times the cation's usual distance to its three nearest anions, and their means are over the cations. The mean bond length averages each kind of bond's median. The formation energy is from the elements' crystals and molecules, whose runs had their own cutoff and k-meshes, with no correction. The electrons' responses are plain r²SCAN's. The spectrum is of independent electrons on a finer mesh, with the empty bands raised by HSE06's shift. Tauc's line is fitted where α is 30,000 to 200,000 per cm, and no gap is given where it ends well below the cells' lowest transitions. The index is at 633 nm, from ε∞ in a finite field, with that spectrum's dispersion.", "check_against_measurements": {"summary": "Against measurements on dense films and bulk glasses of oxides and oxynitrides, this method's mean error, and its root-mean-square error in a change, were: density 1% low and 5% (45 cases); Young's modulus 18% low and 21% (29 cases); index 1% high and 3% (34 cases); dielectric constant κ 3% low and 37% (76 cases); Tauc gap 13% low and 23% (31 cases, and 1 with no value). Over amorphous materials of all sorts, they were 1% high and 2% for 50 bond lengths, and 1% high and 13% for 53 coordination numbers. No formation energy or thermal conductivity was compared.", "properties": {"density": {"bar": "met", "least_change_taken_as_resolved": "12%"}, "Young's modulus": {"bar": "missed, with an error in a change of 21% (23% among films), against a bar of 11% and 64% for predicting no change", "least_change_taken_as_resolved": "26%"}, "refractive index": {"bar": "missed, with an error in a change of 4.1% among films, against a bar of 3.5% and 19% for predicting no change", "least_change_taken_as_resolved": "7%"}, "dielectric constant κ": {"bar": "missed, with an error in a change of 37% (45% among films), against a bar of 15% and 90% for predicting no change", "least_change_taken_as_resolved": "57%"}, "Tauc gap": {"bar": "missed, with an error in a change of 23%, against a bar of 9% and 39% for predicting no change", "least_change_taken_as_resolved": "26%"}, "mean bond length": {"bar": "missed, with an error in a change of 2.7% among films, against a bar of 2% and 22% for predicting no change", "least_change_taken_as_resolved": "4%"}, "mean coordination number": {"bar": "missed, with an error in a change of 13% (15% among films), against a bar of 10% and 69% for predicting no change", "least_change_taken_as_resolved": "17%"}}}, "known_limit": "In the comparison with measurements, five of nine films with much La or Zr had a calculated κ of 1.6 to 1.8 times the measured one, though two of LaLuO₃ had a third too little. So a rise in κ that comes from adding either may not be real.", "atoms_in_the_cell": {"La": 10, "O": 63, "Ti": 24}, "density_g_per_cm3": 4.92, "youngs_modulus_gpa": 99.288, "mean_coordination": 6.588, "mean_bond_length_angstrom": 2.177, "formation_energy_ev_per_atom": -3.494, "bulk_modulus_gpa": 118.361, "shear_modulus_gpa": 36.498, "failures": [], "structure_from_the_learned_potential": {"cubic_cell_side_angstrom": 10.653, "positions_angstrom": {"La": [[9.364, 7.492, 3.591], [0.388, 5.975, 7.379], [0.757, 5.173, 0.875], [0.919, 10.371, 7.161], [8.659, 3.437, 9.084], [7.551, 0.128, 0.107], [4.157, 9.841, 4.11], [3.589, 0.056, 10.51], [3.268, 2.664, 5.323], [6.961, 3.905, 5.308]], "O": [[4.256, 8.493, 6.024], [7.292, 1.971, 7.003], [6.872, 6.414, 9.791], [8.496, 9.325, 2.231], [2.047, 0.028, 4.964], [1.741, 6.291, 9.489], [8.765, 9.522, 5.003], [5.719, 9.903, 9.179], [9.902, 1.269, 6.529], [10.392, 7.64, 0.873], [9.387, 1.297, 10.033], [1.932, 6.749, 5.497], [4.154, 7.509, 3.545], [2.151, 4.155, 2.706], [5.321, 2.447, 4.152], [2.864, 1.474, 2.993], [7.43, 5.779, 3.668], [8.002, 1.205, 2.124], [10.159, 2.941, 1.555], [7.394, 3.442, 2.858], [3.219, 9.301, 1.88], [6.684, 9.973, 6.363], [3.391, 9.47, 8.321], [5.02, 3.337, 6.743], [7.98, 1.247, 4.531], [6.696, 8.458, 4.018], [5.165, 4.61, 9.21], [2.352, 2.105, 0.505], [4.587, 0.635, 6.745], [9.874, 3.907, 7.136], [5.572, 8.746, 0.918], [5.579, 6.234, 1.976], [1.202, 4.082, 5.337], [9.01, 9.686, 7.549], [4.014, 2.133, 9.097], [5.434, 1.362, 0.814], [1.695, 2.053, 7.042], [3.12, 4.434, 0.244], [0.349, 5.949, 3.209], [9.631, 5.847, 9.458], [9.276, 3.566, 4.558], [0.745, 9.1, 3.196], [1.803, 9.024, 10.352], [3.987, 6.383, 7.666], [7.339, 4.896, 7.518], [0.009, 1.556, 3.883], [4.156, 7.254, 10.117], [6.395, 7.848, 7.757], [8.493, 5.983, 1.384], [1.099, 8.145, 7.791], [0.544, 3.256, 9.712], [5.933, 0.129, 3.045], [1.375, 0.801, 9.302], [5.721, 6.193, 5.625], [7.083, 3.929, 0.308], [9.113, 7.104, 6.15], [6.576, 2.126, 9.335], [5.009, 3.495, 1.747], [3.615, 5.04, 4.763], [7.944, 8.586, 10.133], [2.296, 7.001, 1.544], [0.781, 0.173, 1.393], [2.483, 4.29, 8.091]], "Ti": [[5.942, 6.88, 3.893], [6.042, 8.138, 9.943], [5.469, 3.134, 10.455], [1.226, 0.379, 3.323], [8.202, 0.577, 6.211], [6.98, 5.036, 1.849], [3.379, 5.311, 9.366], [6.089, 5.925, 8.108], [3.807, 6.61, 5.873], [8.073, 8.507, 6.64], [3.168, 2.993, 1.83], [9.165, 2.444, 2.968], [8.824, 7.019, 10.545], [0.376, 1.532, 0.118], [5.111, 9.5, 7.343], [5.448, 1.953, 7.719], [7.672, 10.183, 3.509], [10.444, 2.906, 5.794], [2.084, 2.601, 8.756], [6.103, 1.982, 2.593], [2.435, 8.028, 9.026], [1.236, 8.62, 1.485], [4.061, 7.587, 1.578], [1.776, 5.382, 4.199]]}}, "structure_relaxed_by_dft": {"cubic_cell_side_angstrom": 10.617, "positions_angstrom": {"La": [[9.307, 7.413, 3.51], [0.377, 5.881, 7.367], [0.827, 5.053, 0.834], [0.915, 10.227, 7.067], [8.597, 3.363, 9.1], [7.404, 0.051, 0.216], [4.26, 10.015, 4.152], [3.497, 0.048, 10.472], [3.307, 2.823, 5.338], [7.108, 3.796, 5.335]], "O": [[4.237, 8.561, 6.006], [7.318, 1.936, 7.166], [6.877, 6.413, 9.639], [8.475, 9.295, 2.2], [2.01, 10.453, 4.926], [1.768, 6.164, 9.505], [8.795, 9.521, 4.964], [5.687, 9.959, 9.113], [9.876, 1.179, 6.453], [10.368, 7.525, 0.843], [9.278, 1.227, 10.07], [1.8, 6.789, 5.376], [4.148, 7.621, 3.654], [2.343, 4.116, 2.693], [5.313, 2.355, 4.141], [2.881, 1.422, 3.084], [7.303, 5.7, 3.772], [8.081, 1.209, 2.144], [10.185, 2.944, 1.497], [7.488, 3.427, 2.859], [3.148, 9.344, 2.01], [6.652, 9.946, 6.257], [3.333, 9.447, 8.262], [5.107, 3.344, 6.713], [7.85, 1.306, 4.59], [6.757, 8.404, 4.084], [5.205, 4.633, 8.953], [2.233, 2.13, 0.62], [4.604, 0.689, 6.694], [9.854, 3.79, 7.114], [5.401, 8.815, 0.795], [5.552, 6.397, 2.08], [1.223, 4.115, 5.286], [8.951, 9.598, 7.509], [3.846, 2.056, 8.953], [4.993, 1.666, 1.011], [1.626, 2.017, 6.874], [3.474, 4.232, 0.125], [0.311, 5.794, 3.099], [9.593, 5.692, 9.492], [9.378, 3.52, 4.528], [0.63, 8.981, 3.144], [1.901, 8.887, 10.334], [3.646, 6.525, 7.607], [7.456, 4.925, 7.449], [0.019, 1.422, 3.82], [4.194, 7.133, 9.998], [6.333, 7.9, 7.745], [8.324, 6.086, 1.454], [1.058, 8.045, 7.813], [0.526, 3.195, 9.63], [6.02, 0.111, 2.832], [1.332, 0.77, 9.235], [5.677, 6.209, 5.831], [7.044, 4.113, 0.284], [9.085, 7.061, 6.068], [6.4, 2.155, 9.484], [5.208, 3.769, 1.901], [3.634, 5.173, 4.745], [7.881, 8.551, 10.156], [2.346, 6.953, 1.599], [0.806, 0.087, 1.328], [2.489, 4.229, 7.973]], "Ti": [[5.884, 6.887, 4.045], [6.011, 8.048, 9.812], [5.399, 3.393, 10.507], [1.248, 0.224, 3.29], [8.144, 0.569, 6.243], [6.831, 5.032, 1.974], [3.429, 5.276, 9.249], [6.108, 5.918, 7.833], [3.622, 6.761, 5.808], [8.044, 8.47, 6.525], [3.297, 2.813, 1.852], [9.255, 2.442, 2.944], [8.739, 6.924, 10.513], [0.339, 1.464, 0.102], [5.088, 9.551, 7.338], [5.408, 1.975, 7.783], [7.727, 10.189, 3.495], [10.514, 2.816, 5.807], [2.009, 2.55, 8.609], [6.159, 2.048, 2.619], [2.487, 7.923, 8.938], [1.204, 8.516, 1.445], [4.064, 7.673, 1.688], [1.768, 5.372, 4.084]]}}, "run_times": ["melt and quench on the learned potential PET-MAD-S 1.6 (with VASP's single points, to correct its pressure), 6 runs (97 to 102 atoms): 6,813 to 9,211 s each on 4 vCPUs (AMD EPYC).", "r²SCAN+rVV10 relaxation in VASP, 6 runs (97 to 102 atoms): 505 to 2,739 s each on 16 vCPUs (AMD EPYC).", "r²SCAN response to a field in VASP, 4 runs (97 to 102 atoms): 2,277 to 3,523 s each on 16 vCPUs (AMD EPYC).", "r²SCAN+rVV10 force constants in VASP, 4 runs (97 to 102 atoms): 957 to 1,556 s each on 16 vCPUs (AMD EPYC, Intel Xeon).", "r²SCAN+rVV10 elastic constants in VASP, 6 runs (97 to 102 atoms): 1,288 to 3,005 s each on 16 vCPUs (AMD EPYC, Intel Xeon).", "HSE06 levels in VASP, 4 runs (97 to 102 atoms): 398 to 640 s each on 16 vCPUs (AMD EPYC).", "r²SCAN optical spectrum in VASP, 4 runs (97 to 102 atoms): 804 to 2,022 s each on 16 vCPUs (AMD EPYC, Intel Xeon)."]}